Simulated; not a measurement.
{"formula": "Sr2Cu2GaAlO7", "space_group": "Ima2", "property": "magnetic ground state among collinear orders", "method": {"name": "r²SCAN+U (U = 3 eV on Cu)", "program": "dft", "known_error": "It can choose the wrong order, or give one to a crystal that really has none, and on three antiferromagnets of divalent Cu in our tests, r²SCAN with a U made the strongest coupling 1.3 to 1.9 times the measured one. Its competing phases and elements may have used any of our builds. Put on one zero, their energies agreed within 0.13 meV per atom in nine of ten, but about one magnetic run in fifty ended in another state."}, "notes": ["The moments are spins alone, and a site's is that within a sphere whose radius is about 0.4 of its atom's shortest bond.", "In our tests on ten oxides and oxychlorides of divalent Cu, the gap in r²SCAN with a U missed measured ones by 0.4 eV on average, and was from 1.0 too narrow to 0.4 too wide."], "caution": "Some of these results are doubtful; see the notes after them.", "values": {"magnetic_order": "antiferromagnetic", "kind_of_order_is_decided_in_this_method": true, "net_moment_μB_per_formula_unit": 0.0, "site_moments_μB": {"Cu": [0.62, -0.62]}, "list_of_orders": [{"order": "spins opposed in all of the Cu–Cu pairs at 2.76 Å, all at 3.76 Å, all at 3.78 Å and all at 8.55 Å", "energy_meV_per_magnetic_atom": -130}, {"order": "the ground state's order (spins opposed in all of the Cu–Cu pairs at 2.76 Å, all at 3.76 Å, all at 3.78 Å and none at 8.55 Å)", "energy_meV_per_magnetic_atom": -130}, {"order": "spins opposed in none of the Cu–Cu pairs at 2.76 Å, all at 3.76 Å, all at 3.78 Å and all at 8.55 Å", "energy_meV_per_magnetic_atom": -127}, {"order": "spins opposed in none of the Cu–Cu pairs at 2.76 Å, all at 3.76 Å, all at 3.78 Å and none at 8.55 Å", "energy_meV_per_magnetic_atom": -127}, {"order": "parallel spins", "energy_meV_per_magnetic_atom": 0}]}, "structure": {"cell": {"a": 22.707, "b": 5.362, "c": 5.274}, "sites": [["Sr", "8c", 0.1492, 0.0143, 0], ["Cu", "8c", 0.0601, 0.5011, 0.009], ["Ga", "4b", 0.25, 0.5695, 0.9595], ["Al", "4a", 0, 0, 0.0087], ["O", "4b", 0.25, 0.6096, 0.604], ["O", "8c", 0.054, 0.1785, 0.1875], ["O", "8c", 0.0547, 0.677, 0.3327], ["O", "8c", 0.1738, 0.0329, 0.5209]], "relaxed_in": "r²SCAN+U (U = 3 eV on Cu)", "starting_structure": "a calculated one from the Alexandria database"}, "ground_state": {"method": "r²SCAN+U", "program": "dft", "energy_above_hull_meV_per_atom": 74}, "notes_on_the_results": {"notes": ["By their coarse meshes of k-points, the list's energies can be several meV off.", "Spins are opposed in all of the Cu–Cu pairs at 2.73 Å and in all at 3.75 Å. The pairs that O bridges at over 140° are Cu–O–Cu at 3.75 Å (146°) and 3.77 Å (147°), all opposed.", "This is the lowest state found from 14 collinear starts. The list's distances and energies, per Cu, are from rougher runs with fewer k-points, on the structure relaxed from parallel spins. With the two compared states relaxed and with the full k-points, this state lies 134 meV per Cu below parallel spins. The list leaves out further states, from −74 up. In the list, the state at 0 is a metal.", "The electrons with a U may settle in several states, and this is the lowest that a search found in this cell."]}}